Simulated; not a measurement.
{"formula": "Au2CuIn", "space_group": "I-4m2", "property": "orbital make-up of the electronic states", "method": {"name": "r²SCAN, with Löwdin's projections of the states", "program": "our DFT code", "known_error": "In our tests on 61 crystals, our DFT code and VASP agreed within 0.05 eV on a centre and 1 point on a share nine times in ten, but another choice of orbitals often changes a share by 10 to 60% of itself, and typically moves a centre by 0.1 eV, or by 0.3 for an early metal's d and 0.7 for a metal's p."}, "notes": ["Our DFT code projects the states on free atoms' orbitals, made orthogonal by Löwdin's method, and our own script averages over energy, so counts and shares are approximate.", "A shell's centre is the mean energy of the middle 80% of its filled states, over all its element's atoms, and its marks are the means around their 10% and 90% points. Its count includes its share of the bonds, so a formally empty shell has one too.", "Energies are from the Fermi level, and states are counted down to −12 eV, or −17 for In 5s and In 5p. A shell may have gaps between its marks, so its centre is a mean and needn't be a level. Weight in a distant band can pull a mark far out, and the centre too.", "Densities of states are of both spins, and are converged to about 5%, except beside narrow peaks and in dips. Those at the Fermi level are averaged over about 0.1 eV, so beside a steep edge they take in its tail.", "The rest of the states lies in shells that aren't named, such as most elements' outer s, or in no orbital, as between the atoms. Most metals' empty p shells aren't projected on, so their neighbours' counts and shares take in part of that weight.", "These states are calculated without spin–orbit coupling, which would split Au 5d and In 5p."], "values": {"filled_shells": {"Au 5d": {"electrons_per_atom": 9.7, "centre_eV": -5.01, "lower_mark_eV": -6.4, "upper_mark_eV": -3.1}, "Cu 3d": {"electrons_per_atom": 9.8, "centre_eV": -2.66, "lower_mark_eV": -4.0, "upper_mark_eV": -2.1}, "In 5s": {"electrons_per_atom": 1.3, "centre_eV": -6.34, "lower_mark_eV": -9.3, "upper_mark_eV": -1.1}, "In 5p": {"electrons_per_atom": 2.5, "centre_eV": -4.18, "lower_mark_eV": -7.6, "upper_mark_eV": -0.6}}, "states_at_the_fermi_level_per_eV_per_atom": 0.28, "mean_states_per_eV_per_atom_in_ranges_from_the_fermi_level": {"−1.5 to 0 eV": 0.33, "−0.3 to 0 eV": 0.31, "0 to 0.3 eV": 0.25, "0 to 1.5 eV": 0.25}, "shares_at_the_fermi_level_percent": {"In 5p": 34, "Au 5d": 12, "In 5s": 10, "Cu 3d": 9, "the rest": 35}, "states_at_the_fermi_level_per_eV_per_atom_of_its_element": {"Au 5d": 0.068, "Cu 3d": 0.098, "In 5s": 0.12, "In 5p": 0.38}}, "structure": {"cell": {"a": 4.018, "c": 8.387}, "sites": [["Au", "2a", 0, 0, 0], ["Au", "2c", 0, 0.5, 0.25], ["Cu", "2b", 0, 0, 0.5], ["In", "2d", 0, 0.5, 0.75]], "relaxed_in": "r²SCAN", "starting_structure": "a calculated one from the Alexandria database"}, "ground_state": {"method": "r²SCAN", "program": "our DFT code", "energy_above_hull_meV_per_atom": 60, "magnetic_order": "none"}, "notes_on_the_results": {"notes": ["Within 1.5 eV of the Fermi level the density of states, per eV and atom and averaged over about 0.1 eV, is highest (0.37) at +1.45 eV. Within 1.5 eV of the Fermi level it is lowest (0.17) at +0.70 eV."]}, "run_times": {"this_property": ["Our DFT code, r²SCAN single point with density of states (4 atoms, 10×10×10 k-mesh, 18×18×18 k-mesh for the density of states): 54 s on 4 vCPUs (Intel Xeon)."]}}